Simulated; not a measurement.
{"formula": "Fe3PtSb8", "space_group": "P2/m", "property": "Bader charges", "method": {"name": "r²SCAN, with Bader's analysis of the density", "program": "our DFT code", "known_error": "In our tests on over 100 crystals, our DFT code's and VASP's mean charges of an element differed by 0.01 e in the median, and by about 0.3 e at most, in perchlorates, where our DFT code's match a calculation with all the electrons."}, "notes": ["Sites are numbered by element in the order of the structure's list, and are given only where an element's atoms differ by 0.05 e or more.", "A Bader charge is not an oxidation state: in a salt it's usually smaller, and in an alloy it also counts how the atoms share the space.", "Our own script averages the atoms' charges, and gives any maximum of the density on a bond between two like atoms of a non-metal or metalloid to those atoms.", "Electrons between the atoms, as in an electride, count as an atom's unless the density has a maximum there.", "The values leave out spin–orbit coupling.", "The remaining notes are on the crystal's structure and ground state.", "r²SCAN puts the magnetic metals Cr, Fe and Co too low in energy beside many of their compounds, so one that has been made can seem unstable, most of all where that element is among its competing phases.", "r²SCAN can give a metal moments that are too large, or that the real one lacks, and can choose the wrong order."], "caution": "The crystal's structure or ground state is in some doubt; see the notes after the results.", "values": {"mean_charges_e": {"Fe": 0.07, "Pt": -0.87, "Sb": 0.08}, "charges_of_unlike_sites_e": {"Fe1": 0.15, "Fe2": 0.03, "Sb1": 0.12, "Sb2": -0.05, "Sb3": -0.05, "Sb4": 0.3}, "mean_basin_volumes_Å3": {"Fe": 13.4, "Pt": 22.1, "Sb": 24.8}}, "structure": {"cell": {"a": 5.6, "b": 3.559, "c": 13.079, "beta": 89.72}, "sites": [["Fe", "1a", 0, 0, 0], ["Fe", "2n", 0.4998, 0.5, 0.7509], ["Pt", "1c", 0, 0, 0.5], ["Sb", "2m", 0.2023, 0, 0.6863], ["Sb", "2m", 0.2065, 0, 0.1794], ["Sb", "2n", 0.3029, 0.5, 0.9282], ["Sb", "2n", 0.3137, 0.5, 0.4254]], "relaxed_in": "r²SCAN", "starting_structure": "a calculated one, made by putting other elements into a structure from the Materials Project or the Crystallography Open Database and relaxing it with the learned potential PET-OMat"}, "ground_state": {"method": "r²SCAN", "program": "our DFT code", "energy_above_hull_meV_per_atom": 71, "magnetic_order": "antiferromagnetic", "kind_of_order_is_decided_in_this_method": false}, "notes_on_the_results": {"notes": ["The remaining notes are on the crystal's structure and ground state.", "The magnetic order is undecided, since the lowest states are too close to rank with confidence."]}, "run_times": {"this_property": ["Our DFT code, r²SCAN single point with Bader charges (24 atoms, 168 k-points, spin-polarised): 2.3 min on 16 vCPUs (AMD EPYC)."]}}